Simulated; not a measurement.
{"formula": "Pd2B", "space_group": "Pnnm", "property": "surface energy and work function", "of": {"face": "(0 1 0)", "termination": "Pd, with B at 0.80 Å beneath it as cut"}, "method": {"name": "r²SCAN on a slab", "program": "dft", "known_error": "In our r²SCAN tests, work functions were 0.2 eV too low on average and up to 0.7 (37 faces of 16 crystals), and five elements' mean surface energies within 21% of measurement; compounds' are untested."}, "notes": ["The surface stress is rough: in our test on one face of a metal, it went from 0.8 to 1.9 N/m with the mesh and the thickness.", "The cut breaks 54.2 Pd–Pd (2.98 to 3.02 Å) and 13.6 Pd–B (2.14 Å) bonds per nm², for the two new faces together.", "The slab is bare and stoichiometric. A learned potential (PET-OMat) chose its cut and starting positions, from which r²SCAN relaxed it. A reconstruction may have been missed, and no other thickness was tried."], "values": {"surface_energy_J_per_m2": 1.71, "work_function_eV": 4.5, "tensile_surface_stress_averaged_over_directions_N_per_m": 0.7, "outer_atoms_move_out_from_slab_middle_A": {"Pd": -0.21}}, "structure": {"cell": {"a": 4.685, "b": 5.16, "c": 3.148}, "sites": [["Pd", "4g", 0.2544, 0.344, 0], ["B", "2a", 0, 0, 0]], "relaxed_in": "r²SCAN", "starting_structure": "a measured one from the Crystallography Open Database", "slab": {"atoms": 18, "thickness_A": 15.5, "surface_cell": {"a": 3.15, "b": 4.68, "gamma": 90.0}}}, "ground_state": {"method": "r²SCAN", "program": "dft", "energy_above_hull_meV_per_atom": 0, "magnetic_order": "none"}, "run_times": {"this_property": ["The learned potential PET-OMat, screening and relaxations of candidate slabs, 3 runs (at most 112 atoms): from 29 s (1 face) to 2.9 min (14 faces) on 16 vCPUs (AMD EPYC), summing to 3.9 min.", "r²SCAN relaxation in a fixed cell, 4 runs (cell with vacuum): from 2.0 min (18 atoms, 84 k-points, 5 steps) to 4.2 min (36 atoms, 42 k-points, 6 steps) on 16 vCPUs, summing to 11 min.", "r²SCAN single point, 8 runs: from 10 s (6 atoms, 2,808 k-points) to 1.7 min (36 atoms, 99 k-points, cell with vacuum) on 16 vCPUs, summing to 5.4 min.", "Together these used 5.5 vCPU-hours.", "These runs were for 4 cuts of its faces together."]}}